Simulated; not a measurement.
{"series": "Ions by the loss of OH from MH2(OH)2, in the gas", "what_changes": "the central atom, M", "about": "These values are gathered from the members' own records, and the series may have further members that aren't given here. A pair of members is compared in the methods that have both. The methods disagree on it if two put it in opposite orders, each by more than any stated margin, and it's otherwise too close to tell if one is within that margin. Signs are counted likewise. A percentage is null where the mean size is within the margin. Agreement between methods doesn't show that they're right.", "quantities": [{"quantity": "the threshold at 0 K of dissociative attachment, with the electron on what is lost, in eV", "methods_and_checks": ["A threshold is the least energy that an electron has to bring for the parts at rest, with no barrier or resonance calculated, and a negative one means that the step gives out energy. Single points in PySCF, in a triple-zeta basis with diffuse functions (quadruple zeta for CCSD(T)), on ωB97X-D3(BJ) structures, with a shared spin–orbit shift and, unless the value is vertical, zero-point energy. A member may never have been made. Each ion has the lowest form that any start reached. Other isomers weren't searched for, and may lie lower. Thresholds of attachment aren't checked against measurements."], "members": [{"member": "e⁻ + SiH2(OH)2 → SiH2(OH) + OH⁻", "ωB97M-V": 3.92, "PBE0-D3(BJ)": 3.78, "r²SCAN-D4": 3.74, "B2GP-PLYP-D3(BJ)": 3.82, "CCSD(T)": 3.85}, {"member": "e⁻ + GeH2(OH)2 → GeH2(OH) + OH⁻", "ωB97M-V": 2.7, "PBE0-D3(BJ)": 2.71, "r²SCAN-D4": 2.66, "B2GP-PLYP-D3(BJ)": 2.73, "CCSD(T)": 2.75}, {"member": "e⁻ + SnH2(OH)2 → SnH2(OH) + OH⁻", "ωB97M-V": 2.23, "PBE0-D3(BJ)": 2.22, "r²SCAN-D4": 2.17, "B2GP-PLYP-D3(BJ)": 2.21, "CCSD(T)": 2.25}], "agreement": {"margin": 0.05, "all methods": {"on_each_member's_sign": {"agree": 3, "disagree": 0}, "on_each_pair's_order": {"agree": 3, "disagree": 0}}, "PBE0-D3(BJ) against ωB97M-V": {"on_each_member's_sign": {"agree": 3, "disagree": 0}, "on_each_pair's_order": {"agree": 3, "disagree": 0}, "mean_difference": -0.0467, "mean_absolute_difference_as_percent_of_the_mean_size": 1.8, "mean_absolute_difference_in_changes_between_members_as_percent_of_their_mean_size": 8.9}, "r²SCAN-D4 against ωB97M-V": {"on_each_member's_sign": {"agree": 3, "disagree": 0}, "on_each_pair's_order": {"agree": 3, "disagree": 0}, "mean_difference": -0.0933, "mean_absolute_difference_as_percent_of_the_mean_size": 3.2, "mean_absolute_difference_in_changes_between_members_as_percent_of_their_mean_size": 8.3}, "B2GP-PLYP-D3(BJ) against ωB97M-V": {"on_each_member's_sign": {"agree": 3, "disagree": 0}, "on_each_pair's_order": {"agree": 3, "disagree": 0}, "mean_difference": -0.03, "mean_absolute_difference_as_percent_of_the_mean_size": 1.7, "mean_absolute_difference_in_changes_between_members_as_percent_of_their_mean_size": 7.7}, "CCSD(T) against ωB97M-V": {"on_each_member's_sign": {"agree": 3, "disagree": 0}, "on_each_pair's_order": {"agree": 3, "disagree": 0}, "mean_difference": 0.0, "mean_absolute_difference_as_percent_of_the_mean_size": 1.6, "mean_absolute_difference_in_changes_between_members_as_percent_of_their_mean_size": 7.1}}}, {"quantity": "the threshold at 0 K of dissociative ionisation, in eV", "methods_and_checks": ["A threshold is the least energy that an electron has to bring for the parts at rest, with no barrier or resonance calculated, and a negative one means that the step gives out energy. Single points in PySCF, in a triple-zeta basis with diffuse functions (quadruple zeta for CCSD(T)), on ωB97X-D3(BJ) structures, with a shared spin–orbit shift and, unless the value is vertical, zero-point energy. A member may never have been made. Each ion has the lowest form that any start reached. Other isomers weren't searched for, and may lie lower. The check that follows covers only the members that are marked as within it. On 16 measured thresholds of dissociative ionisation (of halomethanes, three hydrides and three carbonyls), ωB97M-V is off by a mean of 0.25 eV (2.1%), which passes the limit of 3% that was set beforehand, as do its trends."], "members": [{"member": "e⁻ + SiH2(OH)2 → SiH2(OH)⁺ + OH + 2 e⁻", "ωB97M-V": 12.79, "PBE0-D3(BJ)": 12.77, "r²SCAN-D4": 12.82, "B2GP-PLYP-D3(BJ)": 12.79, "CCSD(T)": 12.91}, {"member": "e⁻ + GeH2(OH)2 → GeH2(OH)⁺ + OH + 2 e⁻", "ωB97M-V": 11.89, "PBE0-D3(BJ)": 11.85, "r²SCAN-D4": 11.91, "B2GP-PLYP-D3(BJ)": 11.92, "CCSD(T)": 12.02}, {"member": "e⁻ + SnH2(OH)2 → SnH2(OH)⁺ + OH + 2 e⁻", "ωB97M-V": 11.38, "PBE0-D3(BJ)": 11.29, "r²SCAN-D4": 11.36, "B2GP-PLYP-D3(BJ)": 11.38, "CCSD(T)": 11.5}], "agreement": {"margin": 0.05, "all methods": {"on_each_member's_sign": {"agree": 3, "disagree": 0}, "on_each_pair's_order": {"agree": 3, "disagree": 0}}, "PBE0-D3(BJ) against ωB97M-V": {"on_each_member's_sign": {"agree": 3, "disagree": 0}, "on_each_pair's_order": {"agree": 3, "disagree": 0}, "mean_difference": -0.05, "mean_absolute_difference_as_percent_of_the_mean_size": 0.4, "mean_absolute_difference_in_changes_between_members_as_percent_of_their_mean_size": 5.0}, "r²SCAN-D4 against ωB97M-V": {"on_each_member's_sign": {"agree": 3, "disagree": 0}, "on_each_pair's_order": {"agree": 3, "disagree": 0}, "mean_difference": 0.01, "mean_absolute_difference_as_percent_of_the_mean_size": 0.2, "mean_absolute_difference_in_changes_between_members_as_percent_of_their_mean_size": 3.5}, "B2GP-PLYP-D3(BJ) against ωB97M-V": {"on_each_member's_sign": {"agree": 3, "disagree": 0}, "on_each_pair's_order": {"agree": 3, "disagree": 0}, "mean_difference": 0.01, "mean_absolute_difference_as_percent_of_the_mean_size": 0.1, "mean_absolute_difference_in_changes_between_members_as_percent_of_their_mean_size": 2.1}, "CCSD(T) against ωB97M-V": {"on_each_member's_sign": {"agree": 3, "disagree": 0}, "on_each_pair's_order": {"agree": 3, "disagree": 0}, "mean_difference": 0.123, "mean_absolute_difference_as_percent_of_the_mean_size": 1.0, "mean_absolute_difference_in_changes_between_members_as_percent_of_their_mean_size": 0.7}}}, {"quantity": "the threshold at 0 K of dissociative attachment, with the electron on what remains, in eV", "methods_and_checks": ["A threshold is the least energy that an electron has to bring for the parts at rest, with no barrier or resonance calculated, and a negative one means that the step gives out energy. Single points in PySCF, in a triple-zeta basis with diffuse functions (quadruple zeta for CCSD(T)), on ωB97X-D3(BJ) structures, with a shared spin–orbit shift and, unless the value is vertical, zero-point energy. A member may never have been made. Each ion has the lowest form that any start reached. Other isomers weren't searched for, and may lie lower. Thresholds of attachment aren't checked against measurements."], "members": [{"member": "e⁻ + SiH2(OH)2 → SiH2(OH)⁻ + OH", "ωB97M-V": 4.38, "PBE0-D3(BJ)": 4.29, "r²SCAN-D4": 4.35, "B2GP-PLYP-D3(BJ)": 4.52, "CCSD(T)": 4.46}, {"member": "e⁻ + GeH2(OH)2 → GeH2(OH)⁻ + OH", "ωB97M-V": 2.69, "PBE0-D3(BJ)": 2.67, "r²SCAN-D4": 2.66, "B2GP-PLYP-D3(BJ)": 2.85, "CCSD(T)": 2.83}, {"member": "e⁻ + SnH2(OH)2 → SnH2(OH)⁻ + OH", "ωB97M-V": 1.87, "PBE0-D3(BJ)": 1.8, "r²SCAN-D4": 1.8, "B2GP-PLYP-D3(BJ)": 1.9, "CCSD(T)": 1.93}], "agreement": {"margin": 0.05, "all methods": {"on_each_member's_sign": {"agree": 3, "disagree": 0}, "on_each_pair's_order": {"agree": 3, "disagree": 0}}, "PBE0-D3(BJ) against ωB97M-V": {"on_each_member's_sign": {"agree": 3, "disagree": 0}, "on_each_pair's_order": {"agree": 3, "disagree": 0}, "mean_difference": -0.06, "mean_absolute_difference_as_percent_of_the_mean_size": 2.0, "mean_absolute_difference_in_changes_between_members_as_percent_of_their_mean_size": 2.8}, "r²SCAN-D4 against ωB97M-V": {"on_each_member's_sign": {"agree": 3, "disagree": 0}, "on_each_pair's_order": {"agree": 3, "disagree": 0}, "mean_difference": -0.0433, "mean_absolute_difference_as_percent_of_the_mean_size": 1.5, "mean_absolute_difference_in_changes_between_members_as_percent_of_their_mean_size": 1.6}, "B2GP-PLYP-D3(BJ) against ωB97M-V": {"on_each_member's_sign": {"agree": 3, "disagree": 0}, "on_each_pair's_order": {"agree": 3, "disagree": 0}, "mean_difference": 0.11, "mean_absolute_difference_as_percent_of_the_mean_size": 3.7, "mean_absolute_difference_in_changes_between_members_as_percent_of_their_mean_size": 5.2}, "CCSD(T) against ωB97M-V": {"on_each_member's_sign": {"agree": 3, "disagree": 0}, "on_each_pair's_order": {"agree": 3, "disagree": 0}, "mean_difference": 0.0933, "mean_absolute_difference_as_percent_of_the_mean_size": 3.1, "mean_absolute_difference_in_changes_between_members_as_percent_of_their_mean_size": 3.2}}}]}